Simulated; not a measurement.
{"formula": "CdIn2Te4", "space_group": "I-4", "property": "core-level shift in X-ray photoemission", "of": {"line": "Cd 3d", "reference": "cadmium, in space group 194"}, "method": {"name": "r²SCAN without spin–orbit coupling, with a core electron taken out of one atom in a supercell of 56 atoms, and the valence electrons relaxed (ΔSCF). Our own script subtracts the reference crystal's result", "program": "VASP 6.6.1, with our DFT code and pydefect 0.10.1 for a charged supercell's images", "known_error": "In our tests on 31 lines of mostly covalent crystals with a gap and no oxygen or halogen, it missed the measured shifts by 0.3 eV on average, usually too high, and by about 0.9 in diamond, AlN and ZnS, while in ionic oxides most shifts were about 1 eV too high."}, "notes": ["The hole leaves the supercell charged. The screening part includes a correction of +0.19 eV for its periodic images, with the electrons' permittivity of 8.4 to 8.5 that our DFT code gives in r²SCAN.", "Counted from the valence band's top, as the known error's measurements of such crystals are too, a shift tells as much of that top as of the atom's charge. Counted from the Fermi level, as most spectra are, the line would lie higher by up to that top's real distance from the conduction band. The top is r²SCAN's, whose error differs between kinds of state, so a small shift between two crystals with unlike tops may be the functional's.", "If the valence band's top is mainly of the p states of Te, spin–orbit coupling would raise it, and the shift with it, by tenths of an eV.", "A positive shift is a higher binding energy than the reference's. The initial-state part is from the level's depth in the ground state, and the screening part is positive where the hole is screened less well than in the reference. Satellites, vibrations and surfaces are left out.", "The level's depth is from the crystal's own cell, and the screening part from two runs of the supercell with the same settings, with the hole and without. There the hole's atom is a species of its own, and the others may have softer PAW files.", "The reference was calculated at its measured structure.", "The remaining notes are on the crystal's structure and ground state.", "The gap in r²SCAN+rVV10 is typically 20 to 30% too narrow, by our tests.", "With spin–orbit coupling a gap in r²SCAN+rVV10 is usually too narrow, so it needn't be nearer the real one than the gap without."], "values": {"binding_energy_from_the_valence_band_top_eV": 404.65, "binding_energy_shift_eV": -0.55, "initial_state_part_eV": -1.3, "screening_part_eV": 0.75, "counted_from": "the valence band's top", "reference_counted_from": "the Fermi level"}, "structure": {"cell": {"a": 6.292, "c": 12.475}, "sites": [["Cd", "2a", 0, 0, 0], ["In", "2b", 0, 0, 0.5], ["In", "2c", 0, 0.5, 0.25], ["Te", "8g", 0.2236, 0.2721, 0.6376]], "relaxed_in": "r²SCAN+rVV10", "starting_structure": "a measured one from the Crystallography Open Database"}, "ground_state": {"method": "r²SCAN+rVV10", "program": "our DFT code", "energy_above_hull_meV_per_atom": 0, "magnetic_order": "none"}, "run_times": {"this_property": ["Our DFT code, r²SCAN DFPT permittivity and Born charges with their ground state (7 atoms, 75 k-points, 6×6×6 k-mesh for the density and further k-points of its own for the field's response): 34 s on 16 vCPUs (AMD EPYC).", "pydefect, image-charge correction: 2 s on 4 vCPUs (AMD EPYC).", "Its runs, timed or not, include those on its reference."]}}